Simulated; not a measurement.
{"formula": "ZnFeO3", "space_group": "P-1", "property": "magnetic ground state among collinear orders", "method": {"name": "r²SCAN+U (U = 2.5 eV on Fe)", "program": "dft", "known_error": "On oxides and halides with a U in our tests, it told rightly whether a magnet has a net moment or is an antiferromagnet in 158 of 184, missed measured ordered moments by 0.3 μB on average, and gave an order to 10 of 11 that really have none. Its competing phases and elements may have used any of our builds. Put on one zero, their energies agreed within 0.13 meV per atom in nine of ten, but about one magnetic run in fifty ended in another state."}, "notes": ["The moments are spins alone, and a site's is that within a sphere whose radius is about 0.4 of its atom's shortest bond.", "A label such as O2 counts that element's sites, in the structure's order.", "In our tests on oxides, the gap in r²SCAN with a U missed measured ones by 0.5 eV on average, and was about as often too wide as too narrow."], "caution": "Some of these results are doubtful; see the notes after them.", "values": {"magnetic_order": "antiferromagnetic", "kind_of_order_is_decided_in_this_method": false, "net_moment_μB_per_formula_unit": 0.0, "site_moments_μB": {"Fe": [3.29, -3.29], "O2": [0.1, -0.1]}, "list_of_orders_from_another_structure_or_filling": [{"order": "parallel spins", "energy_meV_per_magnetic_atom": 0}, {"order": "spins opposed in none of the Fe–Fe pairs at 2.93 Å and half at 4.21 Å", "energy_meV_per_magnetic_atom": 15.2}, {"order": "spins opposed in 1/3 of the Fe–Fe pairs at 2.93 Å and all at 4.21 Å", "energy_meV_per_magnetic_atom": 32}, {"order": "spins opposed in none of the Fe–Fe pairs at 2.93 Å and all at 4.21 Å", "energy_meV_per_magnetic_atom": 34}, {"order": "spins opposed in all of the Fe–Fe pairs at 2.93 Å and none at 4.21 Å", "energy_meV_per_magnetic_atom": 97}, {"order": "the ground state's order (spins opposed in all of the Fe–Fe pairs at 2.93 Å and all at 4.21 Å)", "energy_meV_per_magnetic_atom": 107}]}, "structure": {"cell": {"a": 4.947, "b": 5.004, "c": 5.323, "alpha": 62.48, "beta": 65.92, "gamma": 62.9}, "sites": [["Zn", "2i", 0.1352, 0.1344, 0.0901], ["Fe", "2i", 0.3463, 0.3406, 0.4625], ["O", "2i", 0.0814, 0.4452, 0.2506], ["O", "2i", 0.2653, 0.9627, 0.7319], ["O", "2i", 0.449, 0.7161, 0.2697]], "relaxed_in": "r²SCAN+U (U = 2.5 eV on Fe)", "starting_structure": "a calculated one from the Materials Project"}, "ground_state": {"method": "r²SCAN+U", "program": "dft", "energy_above_hull_meV_per_atom": 107}, "notes_on_the_results": {"notes": ["By their coarse meshes of k-points, the list's energies can be several meV off.", "The runs in the list of orders had another structure, spin state or filling of the orbitals than the ground state, so their energies don't measure the coupling of its spins.", "The crystal's relaxation began in space group R-3 with 10 atoms in the primitive cell, and didn't keep that symmetry.", "The magnetic order is undecided, since the states that were compared may fill their orbitals differently. The values are for the one that ends lowest. Spins are opposed in all of the Fe–Fe pairs at 2.88 Å and in all at 2.93 Å. The spins form alternating (011) layers, 1.5 to 2.3 Å apart.", "This is the lowest state found from ten collinear starts. The list's distances and energies, per Fe, are from rougher runs with fewer k-points, on the structure to which parallel spins first relaxed. With the two compared states relaxed and with the full k-points, this state lies 40 meV per Fe below parallel spins. The list leaves out further states, from +49 up.", "This order ends lower than in the list, after a relaxation that strains the crystal by up to 4.7% and shifts atoms by up to 0.10 Å.", "This order drops a symmetry axis through the Fe ions, whose partly filled d level can then take a filling of its orbitals that parallel spins may have missed. So its difference from parallel spins may not be a coupling of the spins, and the order is in doubt.", "Parallel spins gain 32 meV per Fe by a distortion that changes the crystal's symmetry, to which an opposed order led, and the comparison allows for that.", "The electrons with a U may settle in several states, and this is the lowest that a search found in this cell."]}}